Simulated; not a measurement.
{"property": "adsorption energy", "adsorbate": "HF", "adsorbate_name": "hydrogen fluoride", "adsorbate_formula": "HF", "surface": "bare Nb(110)", "series": ["Adsorption of the hydrides of C, N, O and F on bare Nb(110), changing the element", "Adsorption of the hydrogen halides on bare Nb(110), changing the halogen", "Adsorption of HF on the close-packed faces of bare metals, changing the metal"], "definition": "The energy of the slab with one adsorbate, less those of the relaxed clean slab and the free adsorbate, so that a negative one means binding. It has no zero-point, thermal or spin–orbit term.", "method": "Plane-wave PAW DFT, with a dipole correction and Gaussian smearing of 0.2 eV, extrapolated to none. r²SCAN+rVV10 relaxed the slabs at a cutoff of 570 eV with a Γ-centred 3×3 mesh. rev-vdW-DF2, vdW-DF2 and RPBE each relaxed the lowest structure and its references again, with no search of its own (so a looser form may be lower in it) and with the slab scaled to its own lattice, at 510 eV (570 for vdW-DF2). The free adsorbate is in a box, at Γ with 0.01 eV of smearing. The DFT code's cutoffs are the middle of a smooth edge, and its single points have its search for lower electronic states. The slab's runs have no spin.", "slab": "The slab was cut from the bulk crystal, with 4 atomic layers. The lowest 2 are held at the bulk's places. Its cell has 64 Nb, and one adsorbate on one side, which is 0.81 per nm².", "search": "The learned potential PET-MAD with D3 and another learned potential proposed poses from 208 starts and 24 further moves. DFT took a few steps in 12 trials, and went on to relax 5. The search was for the whole molecule, and didn't look for its reactions, whose products may lie much lower. Starts were put in contact, so a barrier may lie between the gas and a structure here.", "known_errors": "Against 16 measured energies of NH₃ and small organic molecules on Cu, Ag, Au and Pt, r²SCAN+rVV10 failed our check. It missed them by 0.22 eV on average (31% of their mean), always binding too strongly, and changes between like cases by 0.22 eV (42%). The other methods' errors in the energies were 11% in rev-vdW-DF2, 34% in vdW-DF2 and 55% in RPBE (4 cases). None of those adsorbates had F. Against the RPA on its own structures, on Cu, Ru, Mo and TiN, r²SCAN+rVV10 bound molecules more strongly by 0.42 eV on average (44%, in 38 cases), and atoms and radicals by 0.45 eV (12%, in 17). rev-vdW-DF2 did so by 21% and 13%. In 70 random cases, two searches that were at least as thorough as this one differed by over 0.05 eV in five (by up to 1.2 eV, or about 50%), and in a sixth only one of them found a minimum with the molecule whole. So a lower structure is missed in a few per cent or more. In 25 cases, 1.3 to 2 times the area moved the energy by 0.02 eV on average (1%), and 0.19 at most. On ten metallic faces two more held layers moved CO's and O's energies by 0.06 eV on average (2%), and by 0.13 at most.", "adsorption_energy_eV": {"r²SCAN+rVV10": -0.42, "rev-vdW-DF2": -0.33, "vdW-DF2": -0.25, "RPBE": -0.11}, "agreement": "The 4 functionals agree on the sign. They span 0.31 eV, or 74% of r²SCAN+rVV10's value.", "lower_product_from_another_start": {"about": "So in r²SCAN+rVV10 the whole adsorbate is at best metastable. The barrier to this wasn't calculated and may be high, and other products may lie lower.", "binding": "It is split into F (bonded to the surface's Nb) and H (bonded to the surface's Nb). Within the adsorbate 1 F–H bond opened.", "energy_from_the_same_zero_eV": {"r²SCAN+rVV10": -3.3, "rev-vdW-DF2": -2.86, "vdW-DF2": -2.94, "RPBE": -2.45}}, "in_r²SCAN+rVV10": {"geometry": {"about": "A bond here is a distance within 0.4 Å of the sum of two covalent radii, or 0.3 Å with H.", "binding": "Its F is bonded to 1 Nb of the surface.", "bonds_to_the_surface": {"adsorbate F to surface Nb": {"ang": [2.37], "bond_index_ICOBI": [0.17]}}, "height_of_its_lowest_F_over_the_outermost_Nb_ang": 2.46, "its_most_changed_bonds_free_and_adsorbed_ang": {"F–H": [[0.921, 0.975]]}, "largest_move_in_the_slab_but_for_H_ang": {"Nb": 0.13}, "shortest_distance_to_its_periodic_images_ang": 10.91}, "parts_of_the_energy_eV": {"straining_the_slab": 0.06, "straining_the_adsorbate": 0.08, "joining_the_two_in_those_shapes": -0.56}, "rVV10's_term_within_the_whole_eV": -0.09, "bader_charges_e": {"net_on_the_adsorbate's_atoms": -0.18, "at_its_closest_bonds_before_and_after": {"adsorbate F": [-0.72, -0.79], "surface Nb": [-0.11, 0.13]}}, "dipole_of_the_free_adsorbate_debye": 1.79, "work_function_clean_and_covered_eV": [4.67, 4.67], "d_band_centre_of_the_clean_site_from_the_fermi_level_eV": {"Nb": 0.98}, "vibrations": {"about": "Harmonic and unscaled. The slab is fixed but for atoms bonded to the adsorbate (unless 6.5 or more times as heavy as their partner), so some modes are partly the slab's. The zero-point change is with all of it fixed. The adsorbed list has only modes with over 12% of their kinetic energy on the adsorbate. Modes against the surface are rough, and those under 100 cm⁻¹ aren't listed.", "free_per_cm": [4092], "adsorbed_per_cm": [2941, 590, 262, 191, 118], "change_of_zero_point_energy_on_adsorption_eV": 0.0}, "structure": {"about": "In Å, from the slab's nearest atom, with z along the outward normal.", "cell_ang": [[11.411, 0.0, 0.0], [-3.804, 10.758, 0.0], [0.0, 0.0, 24.0]], "adsorbate": ["F 0.26 0.36 2.33", "H 0.79 1.12 2.01"], "nearest_atoms_of_the_slab": ["Nb 0.00 0.00 0.00", "Nb 1.91 2.70 -0.15", "Nb -0.94 2.71 -0.14", "Nb 2.87 0.02 -0.14", "Nb -2.85 0.01 -0.15", "Nb 0.96 -2.69 -0.14", "Nb 0.95 1.34 -2.35", "Nb -1.89 -2.67 -0.15", "Nb 0.96 5.39 -0.13", "Nb 4.76 2.70 -0.13"]}}, "as_the_other_functionals_relaxed_it": {"rev-vdW-DF2": {"lattice_longer_by_percent": 0.0, "bond_from_its_F_to_Nb_ang": 2.43}, "vdW-DF2": {"lattice_longer_by_percent": 2.6, "bond_from_its_F_to_Nb_ang": 2.6}, "RPBE": {"lattice_longer_by_percent": 1.1, "binding": "Its F is near enough to the surface's Nb for a long or partial bond.", "distance_from_its_F_to_Nb_ang": 2.72}}, "orbital_levels_from_the_vacuum_eV": {"about": "An empty level within 1.2 eV of the vacuum is left out.", "r²SCAN+rVV10": {"free_adsorbate": {"highest_filled": -10.07}}}, "runs_below": "They are those on the slab with its adsorbate, and any that ran out of memory. The references' had like inputs, and are left out with their warnings. The first steps were stopped after six on purpose, which the DFT code can call a failure.", "run_times": ["relaxations with a learned potential, and not DFT (66 atoms): 13 s on one shared H100.", "search for poses with the learned potential PET-MAD-S 1.6.0 and D3 (66 atoms): 387 s on 16 vCPUs (AMD EPYC).", "r²SCAN+rVV10 first steps from several poses in the DFT code, 4 runs (66 atoms): 464 to 1,455 s each on 8 vCPUs (AMD EPYC).", "r²SCAN+rVV10 relaxation, 5 runs (66 atoms): 251 to 871 s each on 8 vCPUs (AMD EPYC, Intel Xeon).", "r²SCAN+rVV10 forces at displaced structures, for vibrations, in the DFT code (66 atoms): 2,080 s on 8 vCPUs (AMD EPYC).", "run in the DFT code that needed more memory: 430 s on 8 vCPUs (AMD EPYC).", "r²SCAN+rVV10 single point (66 atoms): 261 s on 16 vCPUs (AMD EPYC).", "r²SCAN+rVV10 single point (66 atoms): 372 s on 8 vCPUs (AMD EPYC).", "rev-vdW-DF2 relaxation, 2 runs (66 atoms): 201 to 332 s each on 8 vCPUs (AMD EPYC, Intel Xeon).", "rev-vdW-DF2 single point, 2 runs (66 atoms): 127 to 152 s each on 8 vCPUs (AMD EPYC).", "vdW-DF2 relaxation, 2 runs (66 atoms): 313 to 377 s each on 8 vCPUs (AMD EPYC, Intel Xeon).", "vdW-DF2 single point, 2 runs (66 atoms): 131 to 169 s each on 8 vCPUs (AMD EPYC).", "RPBE relaxation, 2 runs (66 atoms): 203 to 333 s each on 8 vCPUs (AMD EPYC, Intel Xeon).", "RPBE single point, 2 runs (66 atoms): 139 to 145 s each on 8 vCPUs (AMD EPYC)."]}